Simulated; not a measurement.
{"formula": "CaMnO3", "space_group": "P6_322", "property": "magnetic ground state among collinear orders", "method": {"name": "r²SCAN+U (U = 1.7 eV on Mn)", "program": "dft", "known_error": "On oxides and halides with a U in our tests, it told rightly whether a magnet has a net moment or is an antiferromagnet in 158 of 184, missed measured ordered moments by 0.3 μB on average, and gave an order to 10 of 11 that really have none. Its competing phases and elements may have used any of our builds. Put on one zero, their energies agreed within 0.13 meV per atom in nine of ten, but about one magnetic run in fifty ended in another state."}, "notes": ["The moments are spins alone, and a site's is that within a sphere whose radius is about 0.4 of its atom's shortest bond.", "In our tests on oxides, the gap in r²SCAN with a U missed measured ones by 0.5 eV on average, and was about as often too wide as too narrow."], "caution": "Some of these results are doubtful; see the notes after them.", "values": {"magnetic_order": "antiferromagnetic", "kind_of_order_is_decided_in_this_method": true, "net_moment_μB_per_formula_unit": 0.0, "site_moments_μB": {"Mn": [2.56, -2.56]}, "list_of_orders": [{"order": "the ground state's order (spins opposed in all of the Mn–Mn pairs at 2.48 Å and none at 5.44 Å)", "energy_meV_per_magnetic_atom": -88}, {"order": "spins opposed in all of the Mn–Mn pairs at 2.48 Å and 2/3 at 5.44 Å", "energy_meV_per_magnetic_atom": -88}, {"order": "spins opposed in half of the Mn–Mn pairs at 2.48 Å and 2/3 at 5.44 Å", "energy_meV_per_magnetic_atom": -43}, {"order": "spins opposed in half of the Mn–Mn pairs at 2.48 Å and none at 5.44 Å", "energy_meV_per_magnetic_atom": -43}, {"order": "parallel spins", "energy_meV_per_magnetic_atom": 0}]}, "structure": {"cell": {"a": 5.448, "c": 4.911}, "sites": [["Ca", "2c", "1/3", "2/3", 0.25], ["Mn", "2b", 0, 0, 0.25], ["O", "6g", 0.7329, 0, 0]], "relaxed_in": "r²SCAN+U (U = 1.7 eV on Mn)", "starting_structure": "a calculated one from the Alexandria database"}, "ground_state": {"method": "r²SCAN+U", "program": "dft", "energy_above_hull_meV_per_atom": 25}, "notes_on_the_results": {"notes": ["By their coarse meshes of k-points, the list's energies can be several meV off.", "Another structure of this formula, one from the Materials Project in space group Pnma, lies 12 meV per atom below the crystal.", "Spins are opposed in all of the Mn–Mn pairs at 2.46 Å. The spins form alternating (001) layers, 2.5 Å apart.", "This is the lowest state found from seven collinear starts. The list's distances and energies, per Mn, are from rougher runs with fewer k-points, on the structure relaxed from parallel spins. With the two compared states relaxed and with the full k-points, this state lies 93 meV per Mn below parallel spins. The list leaves out further states, from −0.3 up."]}}